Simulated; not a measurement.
{"formula": "AgZnNiF6", "space_group": "C2/c", "property": "electric field gradients and quadrupole couplings", "method": {"name": "r²SCAN+U (U = 2.4 eV on Ni)", "program": "our DFT code", "known_error": "In our tests on 74 crystals, none a known magnet or with a U, 83 quadrupole couplings lay typically 10% from the measured ones, but small ones can be far off, and in four salts with nearly degenerate d orbitals Fe's Mössbauer splittings were mostly 1.6 to 3 times too large."}, "notes": ["The gradients are for atoms at rest. Vzz is the tensor's principal value of largest size. A coupling is the size of eQVzz/h, for the isotope's tabulated quadrupole moment Q (Stone, IAEA, INDC(NDS)-0833, 2021). A site's number counts its element's sites in the structure's order.", "The gradient at Ni is less sure than the known error says. In our repeats of gradients over 0.3 × 10²¹ V/m² that passed our other checks, our DFT code's and VASP's sizes differed by over a quarter at 17 of 48 sites of Ni and 12 of 44 of Ir, against 4% of all others.", "The gradients are those of the magnetic state, whose order, uneven filling of the orbitals or slight distortion can give a site a gradient or an asymmetry that the structure's symmetry forbids. Where it makes a site's atoms differ, the largest is given. An NQR line leaves out the hyperfine field of that order, which would split it.", "The remaining notes are on the crystal's structure and ground state.", "r²SCAN+U can choose the wrong magnetic order, or give one to a crystal that really has none."], "caution": "Some of these results are doubtful; see the notes after them.", "structure": {"cell": {"a": 5.152, "b": 9.213, "c": 9.528, "beta": 91.56}, "sites": [["Ag", "4a", 0, 0, 0], ["Zn", "4e", 0, 0.3167, 0.25], ["Ni", "4e", 0, 0.6482, 0.25], ["F", "8f", 0.1596, 0.4864, 0.363], ["F", "8f", 0.1832, 0.1534, 0.3682], ["F", "8f", 0.1872, 0.2013, 0.8585]], "relaxed_in": "r²SCAN+U (U = 2.4 eV on Ni)", "starting_structure": "a calculated one from the Alexandria database"}, "values": {"sites": {"Ag": {"Vzz_1e21_V_per_m2": -20.6, "asymmetry": 0.25}, "Zn": {"Vzz_1e21_V_per_m2": -5.39, "asymmetry": 0.33, "Vzz_axis": "towards a neighbouring F", "isotope": "67Zn", "quadrupole_coupling_size_MHz": 15.9, "highest_NQR_line_MHz": 4.68}, "Ni": {"Vzz_1e21_V_per_m2": 2.13, "asymmetry": 0.17, "isotope": "61Ni", "quadrupole_coupling_size_MHz": 8.36, "highest_NQR_line_MHz": 4.2}, "F1": {"Vzz_1e21_V_per_m2": -9.98, "asymmetry": 0.92}, "F2": {"Vzz_1e21_V_per_m2": 11.0, "asymmetry": 0.84}, "F3": {"Vzz_1e21_V_per_m2": -8.15, "asymmetry": 0.27}}}, "ground_state": {"method": "r²SCAN+U", "program": "our DFT code", "energy_above_hull_meV_per_atom": 32, "magnetic_order": "ferrimagnetic", "kind_of_order_is_decided_in_this_method": false}, "notes_on_the_results": {"notes": ["Where the asymmetry is near 1, Vzz's sign and axis say little.", "The remaining notes are on the crystal's structure and ground state.", "The crystal's relaxation began in space group P-31c with 18 atoms in the primitive cell, and didn't keep that symmetry.", "The magnetic order is undecided, since the lowest states are too close to rank with confidence.", "The gap depends on the order: in r²SCAN+U and on the same k-points, another state, with opposed spins and no net moment, has a gap that is 0.15 eV wider.", "The crystal has moments on Ag, which has no U, and in our tests on such compounds the gap in r²SCAN+U was typically a third of HSE06's."]}, "run_times": {"this_property": ["Our DFT code, r²SCAN+U single point with electric field gradients (36 atoms, 90 k-points, spin-polarised): 87 s on 16 vCPUs (AMD EPYC)."]}}